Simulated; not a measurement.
{"series": "Guests put into the same voids of amorphous W₃₆Si₁₄N₅₀, in which only the guest changes", "guest": "Cu", "host": "amorphous W₃₆Si₁₄N₅₀", "what": "One extra Cu atom, put in turn into each cell's roomiest void and the roomiest that lies 4.5 Å or more from that, and the lowest way that was found out of the place in which it comes to rest. That can be the site of a host atom, which it has pushed away. These are single hops, often uphill or with neighbours moving too, and not a path across the film.", "method": "Plane-wave PAW DFT in our DFT code, in neutral cells at the host's own lattice, with a Gaussian smearing of 0.1 eV and no vibrational terms. r²SCAN relaxed the atoms to about 0.025 eV/Å, and ran climbing-image elastic bands to 0.06, at the one k-point (¼, ¼, ¼) and without the program's default test that a top has only one unstable direction. Its energies are single points with a search for lower electronic states, on a shifted 2×2×2 mesh, with a smooth cutoff centred on 510 eV, and are extrapolated to no smearing. PBEsol and RPBE have the same structures, scaled to the host's volume in that functional, with no relaxation or search of their own, so a very low barrier can come out negative. They start from r²SCAN's state, or for a foreign guest from V to Ni afresh, with a moment on it.", "search": "The learned potential PET-MAD-S 1.6 let the guest fall, up to six times, to any lower state that it found within 2 Å or behind a barrier under 0.3 eV. It then pulled it in up to 16 directions until it rested in a well 2 Å or more away, and relaxed up to six of those paths. r²SCAN ran up to four of the lowest. From r²SCAN's start, the learned potential PET-MAD then made bands to up to 32 points around the guest, and r²SCAN ran up to three of the lowest. Where r²SCAN met a lower start, both searches proposed again from there, for up to six rounds in all. r²SCAN's lowest band from the last start that moves the guest 1.8 Å or more is given, with any that ends in a well preferred.", "definitions": "The solution energy is the cell's with the guest, less the host's and that of an atom of the guest's element. Where the host relaxed to a lower state once the guest was taken out, that state is the reference (host_settled_by_eV). The barrier is the path's top over its start, and the top over the element is the sum of those two. Any settling of the glass along the path counts in its top and end. An element's reference is its crystal, relaxed in each functional: face-centred cubic Cu. A rate is (kT/h) exp(−barrier/kT), with that prefactor assumed, for a guest that is already at the start. It ignores the hop back, and so is no rate of diffusion. Neighbours lie within 0.45 Å of the sum of the two covalent radii. Charges and volumes are Bader's, and are null where the program warned of unstable basins at or beside the guest, and for Be, whose charges proved erratic. Moments are Hirshfeld's, and in a host that is otherwise no magnet a small one on the cell alone may be an artefact. atoms_near lists those within 3.6 Å of the guest, by their x, y and z from it in Å. band is at the one k-point, and gives each image's distance of the guest from its start in Å, and its energy in eV. Of the other bands, an unfinished one was usually stopped as too high, so its top is no saddle, and one to no well ends under 0.05 eV below its top. band's_warnings are the program's own codes. estimated_change_at_a_relaxed_volume_eV comes from the pressures and the bulk modulus, and isn't included in any value.", "lab_check": "This missed its check. It rests on three loose measurements of Cu's activation energy, with a mark of 25% on average. The last probably includes the energy of solution, and our mean top over the element is 58% under it. We found no value that we could use for amorphous Ta–N, Ta–Si–N, Ti–Si–N, W–N or a carbide. In 32 scored cases in metallic glasses the same barrier was on average 53% off, and too low in all. So these single hops' barriers and rates shouldn't be taken for those of long-range diffusion. No solution energy was checked.", "known_errors": "Sites differ, so in nitrides and carbides a case's mean solution energy has a standard error of about 0.24 eV (34% of its typical size), and its mean barrier one of 0.23 eV (18%). In other hosts those are 0.16 eV (26%) and 0.18 eV (16%). A missed path leaves a barrier too high, and a missed site leaves a solution energy too high and usually its barrier too low. A settling of the glass that no run exposed counts as binding, and leaves a solution energy too low. The later rounds of the search lowered the first round's top by over 0.1 eV in 161 of 791 voids. In 5% of hops the motion across the top is chiefly the host's, so the barrier of the guest's own step may differ. In 15 cases, a search twice as hard from another seed moved 90 solution energies by a mean of 0.24 eV (31% of their mean size): 22 down and 14 up by over 0.1 eV, and at worst by 2.0. It moved 88 barriers by a mean of 0.29 eV (22% of their mean size): 22 down and 24 up by over 0.1 eV, and at worst by 2.5. It moved those 15 cases' mean barriers by a mean of 0.16 eV (12% of their mean size). Going from the one k-point to the mesh moved 1309 barriers of voids and vacancies by a mean of 0.05 eV (5% of their mean size), and a 3×3×3 mesh then moved 16 voids' barriers by a mean of 0.02 eV (1% of their mean size). VASP's r²SCAN, on the same structures, differed from 23 barriers by a mean of 0.005 eV (0.5% of their mean size). The test of a top's order left 13 voids' barriers unchanged, 12 of them in metallic glasses. Three more, in trial cells of nitrides, gave no comparison, as the repeat found a lower start. No larger cell was tried.", "the_host": {"cells": "3 periodic cells with no surface, chosen from four or five for a low energy and no strong Bragg peak, though so small a cell can be partly ordered or demixed. Learned potentials quenched them from the melt (NEP89, under 1 GPa, at about 100 K/ps; PET-MAD-S 1.6 at about 200 K/ps), with springs to keep hot anions from pairing. The learned PET-MAD-S 1.6 annealed each briefly and kept whichever of 410 or more local disturbances, swaps of unlike atoms among them, lowered it, and r²SCAN relaxed it to about zero stress. Such a glass can still settle further, and a deposited film can be more porous, less pure or crystalline.", "atoms_in_a_cell": {"N": 56, "Si": 16, "W": 40}, "in_r²SCAN_without_spin": {"density_g_cm3": 10.64, "one_cell's_rough_bulk_modulus_GPa": 210, "states_at_the_Fermi_level_per_eV_and_atom": 0.23}}, "over_the_voids": {"solution_energy_eV": {"count": 6, "mean": {"r²SCAN": 0.49, "PBEsol": 0.36, "RPBE": 0.74}, "r²SCAN's_range": [-0.15, 1.0], "r²SCAN's_standard_error": 0.17, "methods'_agreement_beyond_0.05_eV": {"on_each_member's_sign": {"agree": 5, "disagree": 1}, "on_each_pair's_order": {"agree": 14, "disagree": 0, "too_close_to_tell": 1}}}, "barrier_eV": {"count": 6, "mean": {"r²SCAN": 0.87, "PBEsol": 0.79, "RPBE": 0.73}, "r²SCAN's_range": [0.76, 1.04], "r²SCAN's_standard_error": 0.04, "methods'_agreement_beyond_0.05_eV": {"on_each_member's_sign": {"agree": 6, "disagree": 0}, "on_each_pair's_order": {"agree": 0, "disagree": 7, "too_close_to_tell": 8}}}, "top_over_the_element_eV": {"count": 6, "mean": {"r²SCAN": 1.36, "PBEsol": 1.15, "RPBE": 1.48}, "r²SCAN's_range": [0.75, 1.79], "r²SCAN's_standard_error": 0.15, "methods'_agreement_beyond_0.05_eV": {"on_each_member's_sign": {"agree": 6, "disagree": 0}, "on_each_pair's_order": {"agree": 12, "disagree": 0, "too_close_to_tell": 3}}}}, "voids": [{"cell": 1, "solution_energy_eV": {"r²SCAN": 0.41, "PBEsol": 0.44, "RPBE": 0.77}, "barrier_eV": {"r²SCAN": 1.04, "PBEsol": 0.83, "RPBE": 0.78}, "top_over_the_element_eV": {"r²SCAN": 1.45, "PBEsol": 1.27, "RPBE": 1.55}, "end_over_start_eV": {"r²SCAN": 0.81, "PBEsol": 0.58, "RPBE": 0.62}, "log10_of_the_hop's_rate_per_s": {"100 °C": {"r²SCAN": -1.1, "PBEsol": 1.7, "RPBE": 2.3, "spread": 3.4}, "400 °C": {"r²SCAN": 5.4, "PBEsol": 7.0, "RPBE": 7.3, "spread": 1.9}}, "in_r²SCAN": {"start's_distance_from_the_void_Å": 1.7, "at_the_start": {"neighbours": {"N": {"count": 3, "shortest_Å": 1.96, "mean_Å": 2.05}, "W": {"count": 1, "shortest_Å": 2.73, "mean_Å": 2.73}}, "charge_e": 0.72, "volume_Å³": 16.5, "moment_μB": 0.0, "atoms_near": "N 0.01 -1.94 -0.30; N 0.29 1.68 1.09; N -0.30 0.94 -1.91; W -0.03 2.60 -0.83; N -2.08 2.08 -0.49; Si 1.22 -2.39 -1.41; N 1.37 -1.28 -2.76; W -1.28 -3.15 0.39; N -3.35 -0.28 1.04; W -1.81 0.13 -3.03; N -0.44 0.27 3.51; W 0.89 0.62 -3.41"}, "host_atoms_displaced_over_1_Å_at_the_start": {}, "rise_in_the_cell's_pressure_on_insertion_GPa": -0.56, "estimated_change_at_a_relaxed_volume_eV": {"solution_energy": -0.01, "barrier": 0.0}, "at_the_top": {"neighbours": {"N": {"count": 3, "shortest_Å": 1.9, "mean_Å": 2.26}, "Si": {"count": 1, "shortest_Å": 2.62, "mean_Å": 2.62}, "W": {"count": 4, "shortest_Å": 2.47, "mean_Å": 2.83}}, "charge_e": 0.43, "volume_Å³": 13.9, "moment_μB": 0.0, "atoms_near": "N 1.20 -0.87 1.18; N -1.81 -1.34 0.87; N 0.66 2.31 -0.55; W -0.88 1.57 -1.70; Si 2.35 -1.15 -0.04; W -0.21 -1.92 1.82; N 2.42 0.07 -1.31; N -2.64 0.91 -0.47; N -1.31 -0.44 -2.49; W 0.70 -0.34 -2.74; Si -2.81 0.06 1.08; W 1.87 1.92 -2.01; Si -2.98 -0.16 -1.85; N -2.34 1.04 2.44"}, "moving_most_across_the_top": "the guest", "at_the_end": {"neighbours": {"N": {"count": 3, "shortest_Å": 2.02, "mean_Å": 2.07}, "Si": {"count": 1, "shortest_Å": 2.71, "mean_Å": 2.71}, "W": {"count": 5, "shortest_Å": 2.6, "mean_Å": 2.89}}, "charge_e": 0.49, "volume_Å³": 11.9, "moment_μB": 0.0}, "jump_Å": 3.24, "neighbours_left_behind": 3, "other_atoms_that_moved_over_1_Å": [], "band": [[0.0, 0.0], [0.6, 0.09], [1.0, 0.21], [1.6, 0.73], [2.2, 1.06], [2.7, 0.91], [3.2, 0.79]], "other_bands'_tops_eV": ["1.06", "1.23 (unfinished)", "1.23 (unfinished)", "1.26 (unfinished)", "1.27 (unfinished)"], "moved_with_spin": false, "rise_in_the_cell's_pressure_from_start_to_top_GPa": 1.06}}, {"cell": 1, "solution_energy_eV": {"r²SCAN": 1.0, "PBEsol": 0.84, "RPBE": 1.25}, "barrier_eV": {"r²SCAN": 0.79, "PBEsol": 0.8, "RPBE": 0.65}, "top_over_the_element_eV": {"r²SCAN": 1.79, "PBEsol": 1.64, "RPBE": 1.89}, "end_over_start_eV": {"r²SCAN": -0.61, "PBEsol": -0.59, "RPBE": -0.67}, "log10_of_the_hop's_rate_per_s": {"100 °C": {"r²SCAN": 2.2, "PBEsol": 2.0, "RPBE": 4.2, "spread": 2.2}, "400 °C": {"r²SCAN": 7.2, "PBEsol": 7.1, "RPBE": 8.3, "spread": 1.2}}, "in_r²SCAN": {"start's_distance_from_the_void_Å": 0.7, "at_the_start": {"neighbours": {"N": {"count": 3, "shortest_Å": 2.0, "mean_Å": 2.08}, "Si": {"count": 1, "shortest_Å": 2.75, "mean_Å": 2.75}, "W": {"count": 2, "shortest_Å": 2.77, "mean_Å": 2.99}}, "charge_e": 0.64, "volume_Å³": 12.2, "moment_μB": 0.0, "atoms_near": "N 1.76 0.20 -0.92; N -0.92 -1.85 -0.29; N -1.70 1.16 0.59; N 1.17 1.22 1.95; Si 1.46 -0.93 -2.14; W -0.76 1.38 2.27; N 1.37 -1.88 1.77; Si -1.58 2.40 -0.67; N -0.57 2.18 -1.99; Si -2.21 -1.44 -1.44; N 1.58 -2.40 -1.26; Si -1.75 -2.39 1.20; W 2.87 -1.37 0.46; Si 0.14 -3.24 -0.77; Si -0.91 0.92 -3.11; N 0.25 -0.47 -3.33; N -2.20 -0.13 -2.61; Si 2.54 1.57 -1.69; Si 2.72 1.78 1.25; Si -3.40 0.79 0.18; N -3.43 -0.91 -0.22"}, "host_atoms_displaced_over_1_Å_at_the_start": {}, "rise_in_the_cell's_pressure_on_insertion_GPa": 0.09, "estimated_change_at_a_relaxed_volume_eV": {"solution_energy": 0.0, "barrier": -0.01}, "at_the_top": {"neighbours": {"N": {"count": 3, "shortest_Å": 1.95, "mean_Å": 2.13}, "Si": {"count": 3, "shortest_Å": 2.3, "mean_Å": 2.52}, "W": {"count": 3, "shortest_Å": 3.08, "mean_Å": 3.2}}, "charge_e": 0.6, "volume_Å³": 11.7, "moment_μB": 0.0, "atoms_near": "N -1.44 0.00 -1.32; N 2.11 0.44 0.28; N 1.09 -1.97 -0.35; Si 1.87 -0.66 -1.17; Si -2.54 0.30 -0.04; N 0.31 -0.88 2.47; Si 1.91 -0.38 1.85; N 0.60 2.38 -1.30; N 0.36 2.03 1.94; N -2.06 1.93 0.40; W -1.21 2.40 -1.49; N -2.71 -0.84 1.28; W 1.87 2.55 0.41; Si -1.74 -1.24 -2.50; W -1.61 -0.76 2.82; Si -1.14 2.88 1.60; Si 0.65 -3.06 -1.55"}, "moving_most_across_the_top": "the guest", "at_the_end": {"neighbours": {"N": {"count": 2, "shortest_Å": 1.98, "mean_Å": 2.01}, "Si": {"count": 2, "shortest_Å": 2.17, "mean_Å": 2.5}, "W": {"count": 4, "shortest_Å": 2.65, "mean_Å": 2.79}}, "charge_e": 0.09, "volume_Å³": 12.3, "moment_μB": 0.0}, "jump_Å": 3.85, "neighbours_left_behind": 6, "other_atoms_that_moved_over_1_Å": [], "band": [[0.0, 0.0], [0.6, 0.17], [1.1, 0.32], [1.8, 0.52], [2.4, 0.8], [3.0, 0.6], [3.5, 0.11], [3.9, -0.57]], "other_bands'_tops_eV": ["0.81", "0.81", "0.81", "0.95 (unfinished)", "0.95 (unfinished)"], "moved_with_spin": false, "rise_in_the_cell's_pressure_from_start_to_top_GPa": 0.76}}, {"cell": 2, "doubts": ["Some of these results are doubtful; see the notes after them."], "solution_energy_eV": {"PBEsol": 0.09, "RPBE": 0.51}, "barrier_eV": {"r²SCAN": 0.88, "PBEsol": 0.82, "RPBE": 0.78}, "top_over_the_element_eV": {"r²SCAN": 1.16, "PBEsol": 0.92, "RPBE": 1.29}, "end_over_start_eV": {"r²SCAN": 0.65, "PBEsol": 0.61, "RPBE": 0.7}, "log10_of_the_hop's_rate_per_s": {"100 °C": {"r²SCAN": 1.0, "PBEsol": 1.8, "RPBE": 2.3, "spread": 1.3}, "400 °C": {"r²SCAN": 6.6, "PBEsol": 7.0, "RPBE": 7.3, "spread": 0.7}}, "host_settled_by_eV": {"r²SCAN": 0.4}, "in_r²SCAN": {"start's_distance_from_the_void_Å": 0.7, "at_the_start": {"neighbours": {"N": {"count": 2, "shortest_Å": 2.02, "mean_Å": 2.14}, "W": {"count": 5, "shortest_Å": 2.72, "mean_Å": 2.98}}, "charge_e": 0.26, "volume_Å³": 14.4, "moment_μB": 0.0, "atoms_near": "N -0.89 1.81 -0.15; N 0.95 -0.50 -1.99; W 1.93 -0.77 1.75; W 1.93 1.88 0.82; W -0.31 -2.50 1.37; N 0.16 -1.00 2.76; N -0.02 -2.93 -0.60; N 3.00 0.22 0.17; Si -0.05 2.78 -1.31; Si 1.10 -2.28 -1.75; Si -2.60 1.61 -0.34; N -2.38 -1.59 1.27; W 2.36 0.85 -1.90; N 0.55 2.27 2.23; N 1.70 2.67 -1.15; W -2.10 -2.60 -0.49; N -3.07 0.40 -1.45; N -1.72 -1.88 -2.37; W 0.82 0.80 3.41"}, "host_atoms_displaced_over_1_Å_at_the_start": {}, "rise_in_the_cell's_pressure_on_insertion_GPa": -0.44, "estimated_change_at_a_relaxed_volume_eV": {"solution_energy": 0.02, "barrier": -0.06}, "at_the_top": {"neighbours": {"N": {"count": 3, "shortest_Å": 1.95, "mean_Å": 2.15}, "Si": {"count": 1, "shortest_Å": 2.47, "mean_Å": 2.47}, "W": {"count": 4, "shortest_Å": 2.48, "mean_Å": 2.77}}, "charge_e": null, "moment_μB": 0.0, "atoms_near": "N -0.43 -0.16 -1.89; N 1.75 0.60 0.94; N 1.27 -1.93 -0.79; Si -0.31 -1.92 -1.53; W 0.64 -0.41 2.36; W 0.70 2.30 1.09; W 0.81 1.52 -2.21; N -1.42 -2.49 -0.28; N 0.27 2.92 -0.86; N 0.39 -2.55 1.80; W -1.68 -2.05 1.73; N 2.47 0.35 -1.99; N -2.33 2.32 0.22; N -1.34 -0.47 3.03"}, "moving_most_across_the_top": "the guest", "at_the_end": {"neighbours": {"N": {"count": 4, "shortest_Å": 1.83, "mean_Å": 2.06}, "Si": {"count": 1, "shortest_Å": 2.51, "mean_Å": 2.51}, "W": {"count": 4, "shortest_Å": 2.54, "mean_Å": 2.74}}, "charge_e": null, "moment_μB": 0.0}, "jump_Å": 2.26, "neighbours_left_behind": 3, "other_atoms_that_moved_over_1_Å": [], "band": [[0.0, 0.0], [0.3, 0.07], [0.3, 0.06], [0.2, 0.08], [0.6, 0.39], [1.0, 0.7], [1.5, 0.86], [1.9, 0.75], [2.3, 0.65]], "other_bands'_tops_eV": ["0.86", "0.86", "2.26", "0.49 (to no well)", "0.49 (to no well)"], "moved_with_spin": false, "rise_in_the_cell's_pressure_from_start_to_top_GPa": 1.13}, "notes_on_the_results": {"doubts": ["The host settled by 0.4 eV around this guest, so its cell is no longer quite the one that other guests met."]}}, {"cell": 2, "solution_energy_eV": {"r²SCAN": 0.79, "PBEsol": 0.58, "RPBE": 1.02}, "barrier_eV": {"r²SCAN": 0.84, "PBEsol": 0.79, "RPBE": 0.53}, "top_over_the_element_eV": {"r²SCAN": 1.63, "PBEsol": 1.37, "RPBE": 1.56}, "end_over_start_eV": {"r²SCAN": 0.68, "PBEsol": 0.62, "RPBE": 0.45}, "log10_of_the_hop's_rate_per_s": {"100 °C": {"r²SCAN": 1.5, "PBEsol": 2.2, "RPBE": 5.7, "spread": 4.2}, "400 °C": {"r²SCAN": 6.8, "PBEsol": 7.2, "RPBE": 9.1, "spread": 2.3}}, "in_r²SCAN": {"start's_distance_from_the_void_Å": 1.4, "at_the_start": {"neighbours": {"N": {"count": 4, "shortest_Å": 1.96, "mean_Å": 2.12}, "Si": {"count": 1, "shortest_Å": 2.69, "mean_Å": 2.69}, "W": {"count": 4, "shortest_Å": 2.64, "mean_Å": 2.87}}, "charge_e": 0.65, "volume_Å³": 10.9, "moment_μB": 0.0, "cell's_moment_μB": 0.4, "atoms_near": "N 0.19 -1.21 -1.54; N 0.19 1.14 1.66; N -1.88 0.65 -0.90; N 2.21 0.42 -0.54; N -2.02 -0.68 1.52; W -0.18 -0.72 2.54; Si -0.18 2.66 0.41; W 2.14 -1.47 -1.04; W -1.96 -1.09 -1.67; N -1.88 -2.45 -0.30; W 2.39 2.15 0.24; Si -0.52 -3.27 0.42; W -3.19 0.87 0.89; N 0.77 1.35 -3.09; N 1.11 -3.26 -0.35; N -0.36 -2.76 2.08; W 0.23 -0.52 -3.47; W -2.01 2.69 -1.24"}, "host_atoms_displaced_over_1_Å_at_the_start": {}, "rise_in_the_cell's_pressure_on_insertion_GPa": 0.54, "estimated_change_at_a_relaxed_volume_eV": {"solution_energy": 0.0, "barrier": -0.03}, "at_the_top": {"neighbours": {"N": {"count": 2, "shortest_Å": 2.18, "mean_Å": 2.26}, "Si": {"count": 2, "shortest_Å": 2.24, "mean_Å": 2.51}, "W": {"count": 5, "shortest_Å": 2.42, "mean_Å": 2.62}}, "charge_e": -0.18, "volume_Å³": 12.2, "moment_μB": 0.0, "cell's_moment_μB": 0.5, "atoms_near": "N -0.61 -1.44 -1.52; Si 0.98 1.18 1.64; N -1.98 -0.89 0.87; W 0.39 0.43 -2.35; W -0.34 -1.57 1.90; W -1.87 1.20 1.38; N 2.24 -0.19 -1.33; W 2.38 -0.86 0.73; Si -2.24 -1.44 -0.77; N 0.49 2.28 -1.74; W 2.29 1.68 -0.66; Si 0.32 -2.91 -0.74; N -1.55 0.63 -2.70; N 2.00 -2.60 -0.51; N -0.24 -3.29 0.90; N -1.51 3.02 0.56"}, "moving_most_across_the_top": "N, 6.4 Å from the guest", "at_the_end": {"neighbours": {"N": {"count": 1, "shortest_Å": 2.19, "mean_Å": 2.19}, "Si": {"count": 2, "shortest_Å": 2.26, "mean_Å": 2.56}, "W": {"count": 5, "shortest_Å": 2.45, "mean_Å": 2.62}}, "charge_e": -0.19, "volume_Å³": 12.4, "moment_μB": 0.0, "cell's_moment_μB": 0.5}, "jump_Å": 2.86, "neighbours_left_behind": 7, "other_atoms_that_moved_over_1_Å": [], "band": [[0.0, 0.0], [1.2, 0.33], [1.4, 0.49], [2.0, 0.62], [2.6, 0.63], [2.8, 0.82], [2.9, 0.64]], "other_bands'_tops_eV": ["1.18", "0.54 (to no well)", "0.54 (to no well)", "1.22 (unfinished)", "1.23 (unfinished)"], "moved_with_spin": false, "rise_in_the_cell's_pressure_from_start_to_top_GPa": 0.93}}, {"cell": 3, "doubts": ["Some of these results are doubtful; see the notes after them."], "solution_energy_eV": {"r²SCAN": -0.15, "PBEsol": -0.27, "RPBE": 0.17}, "barrier_eV": {"r²SCAN": 0.91, "PBEsol": 0.72, "RPBE": 0.8}, "top_over_the_element_eV": {"r²SCAN": 0.75, "PBEsol": 0.45, "RPBE": 0.97}, "end_over_start_eV": {"r²SCAN": 0.75, "PBEsol": 0.61, "RPBE": 0.65}, "log10_of_the_hop's_rate_per_s": {"100 °C": {"r²SCAN": 0.6, "PBEsol": 3.2, "RPBE": 2.1, "spread": 2.6}, "400 °C": {"r²SCAN": 6.4, "PBEsol": 7.8, "RPBE": 7.2, "spread": 1.4}}, "host_settled_by_eV": {"r²SCAN": 0.78}, "in_r²SCAN": {"start's_distance_from_the_void_Å": 1.0, "at_the_start": {"neighbours": {"N": {"count": 2, "shortest_Å": 1.91, "mean_Å": 1.93}, "Si": {"count": 1, "shortest_Å": 2.83, "mean_Å": 2.83}, "W": {"count": 5, "shortest_Å": 2.64, "mean_Å": 3.04}}, "charge_e": 0.6, "volume_Å³": 12.7, "moment_μB": 0.0, "atoms_near": "N -1.83 -0.01 0.55; N 1.91 -0.13 -0.42; W -0.54 -2.58 0.17; Si 2.31 1.54 -0.52; N -0.98 -2.13 -1.64; W 2.05 -1.90 0.82; N 1.37 2.55 0.49; W -1.53 1.15 2.31; Si 0.16 -0.59 2.99; N -0.36 -2.10 2.21; N -1.80 0.34 -2.50; N -0.83 2.73 -1.25; W -0.62 3.13 0.73; W -3.23 -0.74 -0.69; W 1.20 2.11 2.44; W -2.34 -1.53 2.01"}, "host_atoms_displaced_over_1_Å_at_the_start": {}, "rise_in_the_cell's_pressure_on_insertion_GPa": -0.5, "estimated_change_at_a_relaxed_volume_eV": {"solution_energy": 0.01, "barrier": -0.02}, "at_the_top": {"neighbours": {"N": {"count": 2, "shortest_Å": 1.91, "mean_Å": 1.96}, "Si": {"count": 1, "shortest_Å": 2.82, "mean_Å": 2.82}, "W": {"count": 7, "shortest_Å": 2.57, "mean_Å": 3.0}}, "charge_e": 0.5, "volume_Å³": 12.1, "moment_μB": 0.0, "atoms_near": "N -1.77 0.17 0.69; N 1.33 0.98 -1.13; N 2.05 -1.35 0.41; W 2.43 0.69 0.46; W -1.03 -0.54 2.41; W -0.64 -1.30 -2.39; N -1.34 0.68 -2.39; Si -0.80 -2.70 -0.11; W -2.78 0.55 -1.03; N 1.60 1.91 1.85; N 0.54 -1.71 2.69; W 1.48 -2.80 -0.88; W 1.52 0.24 2.92; W 0.47 1.47 -2.99; W -2.90 -1.64 0.74; N 1.24 -1.93 -2.55; N -2.49 2.48 -0.06"}, "moving_most_across_the_top": "the guest", "at_the_end": {"neighbours": {"N": {"count": 3, "shortest_Å": 1.91, "mean_Å": 2.09}, "Si": {"count": 1, "shortest_Å": 2.51, "mean_Å": 2.51}, "W": {"count": 7, "shortest_Å": 2.63, "mean_Å": 2.94}}, "charge_e": 0.45, "volume_Å³": 10.9, "moment_μB": 0.0}, "jump_Å": 3.51, "neighbours_left_behind": 6, "other_atoms_that_moved_over_1_Å": [], "band": [[0.0, 0.0], [0.6, 0.23], [1.1, 0.51], [1.4, 0.52], [1.5, 0.47], [1.6, 0.42], [2.1, 0.65], [2.6, 0.7], [3.1, 0.8], [3.3, 0.74], [3.5, 0.66]], "other_bands'_tops_eV": ["0.85", "0.85", "1.04 (unfinished)", "4.45 (unfinished)", "5.45 (unfinished)"], "moved_with_spin": false, "rise_in_the_cell's_pressure_from_start_to_top_GPa": 0.68}, "notes_on_the_results": {"doubts": ["The host settled by 0.8 eV around this guest, so its cell is no longer quite the one that other guests met."]}}, {"cell": 3, "solution_energy_eV": {"r²SCAN": 0.63, "PBEsol": 0.46, "RPBE": 0.74}, "barrier_eV": {"r²SCAN": 0.76, "PBEsol": 0.79, "RPBE": 0.86}, "top_over_the_element_eV": {"r²SCAN": 1.39, "PBEsol": 1.25, "RPBE": 1.6}, "end_over_start_eV": {"r²SCAN": 0.63, "PBEsol": 0.72, "RPBE": 0.73}, "log10_of_the_hop's_rate_per_s": {"100 °C": {"r²SCAN": 2.6, "PBEsol": 2.2, "RPBE": 1.3, "spread": 1.3}, "400 °C": {"r²SCAN": 7.4, "PBEsol": 7.2, "RPBE": 6.7, "spread": 0.7}}, "host_settled_by_eV": {"r²SCAN": 0.08}, "in_r²SCAN": {"start's_distance_from_the_void_Å": 3.4, "at_the_start": {"neighbours": {"N": {"count": 2, "shortest_Å": 1.99, "mean_Å": 2.06}, "Si": {"count": 2, "shortest_Å": 2.41, "mean_Å": 2.59}, "W": {"count": 6, "shortest_Å": 2.62, "mean_Å": 2.79}}, "charge_e": 0.23, "volume_Å³": 11.9, "moment_μB": 0.0, "cell's_moment_μB": 0.3, "atoms_near": "N -0.40 -1.75 -0.85; N 0.17 0.17 2.11; Si -1.39 0.87 1.76; N 1.97 1.55 0.42; W -2.03 1.52 -0.67; W -0.60 -0.09 -2.55; W 1.04 2.15 -1.15; W -2.38 -1.07 -0.71; Si 1.69 0.95 1.98; W -0.70 -2.52 0.97; N 1.34 0.66 -2.57; N -0.51 3.13 -0.62; N 1.38 -2.67 1.20; W 0.92 -1.57 2.83; Si 0.54 -2.75 -1.88; N 2.61 -0.44 2.31; N 2.19 -2.46 -1.44"}, "host_atoms_displaced_over_1_Å_at_the_start": {}, "rise_in_the_cell's_pressure_on_insertion_GPa": 1.05, "estimated_change_at_a_relaxed_volume_eV": {"solution_energy": -0.03, "barrier": 0.02}, "at_the_top": {"neighbours": {"N": {"count": 4, "shortest_Å": 2.04, "mean_Å": 2.19}, "Si": {"count": 2, "shortest_Å": 2.82, "mean_Å": 2.84}, "W": {"count": 3, "shortest_Å": 2.57, "mean_Å": 2.86}}, "charge_e": 0.66, "volume_Å³": 11.7, "moment_μB": 0.0, "cell's_moment_μB": 0.3, "atoms_near": "N 0.70 1.67 0.94; N -1.58 -1.32 -0.21; N 0.09 0.91 -1.99; N 0.91 -2.12 -0.82; W -0.27 2.49 -0.60; W -1.88 0.18 -1.92; Si 0.39 1.16 2.54; Si -0.76 -2.46 -1.25; Si 1.50 -2.42 0.75; N -1.11 0.37 2.72; N 0.14 -2.41 1.82; N 1.35 -0.19 2.92; N 2.83 -1.31 0.84; W -1.93 -2.20 1.58; N -0.91 -1.64 -2.75; Si 1.18 0.41 -3.20"}, "moving_most_across_the_top": "the guest", "at_the_end": {"neighbours": {"N": {"count": 3, "shortest_Å": 2.05, "mean_Å": 2.13}, "Si": {"count": 1, "shortest_Å": 2.82, "mean_Å": 2.82}, "W": {"count": 3, "shortest_Å": 2.81, "mean_Å": 2.9}}, "charge_e": 0.61, "volume_Å³": 12.3, "moment_μB": 0.0}, "jump_Å": 2.83, "neighbours_left_behind": 9, "other_atoms_that_moved_over_1_Å": [], "band": [[0.0, 0.0], [0.4, 0.25], [0.9, 0.62], [1.4, 0.73], [2.0, 0.67], [2.5, 0.6], [2.8, 0.53]], "other_bands'_tops_eV": ["0.73", "1.71 (unfinished)", "1.92 (unfinished)"], "moved_with_spin": false, "rise_in_the_cell's_pressure_from_start_to_top_GPa": -0.61}}], "run_times": ["a search for paths on the learned potential PET-MAD-S 1.6 (113 atoms): 1,640 s on 16 vCPUs (AMD EPYC).", "r²SCAN relaxations and elastic bands in our DFT code, for a guest in a void, 15 runs (113 atoms): 31 to 97 s each on one H200.", "searches for saddles and their ends with the learned potential PET-MAD, and not DFT, 7 runs (113 atoms): 667 to 3,277 s each on 16 vCPUs (AMD EPYC, Intel Xeon).", "searches for lower electronic states, and single points in r²SCAN, PBEsol and RPBE, in our DFT code, 11 runs (112 to 113 atoms): 30 to 122 s each on one H200.", "a search for paths on the learned potential PET-MAD-S 1.6, 2 runs (113 atoms): 985 to 1,594 s each on 4 vCPUs (Intel Xeon).", "r²SCAN relaxation of an element's crystal in our DFT code (1 atoms): 9 s on 8 vCPUs (AMD EPYC).", "PBEsol relaxation of an element's crystal in our DFT code (1 atoms): 7 s on 8 vCPUs (AMD EPYC).", "RPBE relaxation of an element's crystal in our DFT code (1 atoms): 8 s on 8 vCPUs (AMD EPYC).", "searches for lower electronic states, and single points in r²SCAN, PBEsol and RPBE, in our DFT code (112 atoms): 33 s on one H100."]}